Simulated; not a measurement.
{"formula": "AgHg2GaS4", "space_group": "I-42m", "property": "Pockels effect", "method": {"name": "r²SCAN perturbation theory for χ⁽²⁾, the Raman tensors, the Born charges and the vibrations at Γ, in a clamped cell at 0 K and at low optical frequency", "program": "The DFT code, with our own scripts for combining those by Veithen, Gonze and Ghosez's formula", "known_error": "The error of these figures isn't known, since our tests against measurement counted no such run."}, "notes": ["The values leave out spin–orbit coupling.", "The remaining notes are on the crystal's structure and ground state.", "r²SCAN puts Cu's and Ag's filled d levels too high, so such a compound's gap is typically 0.6 to 1.1 eV too narrow, and can close."], "caution": "Some of these results are doubtful; see the notes after them.", "structure": {"cell": {"a": 5.841, "c": 11.124}, "sites": [["Ag", "2a", 0, 0, 0], ["Hg", "4d", 0, 0.5, 0.25], ["Ga", "2b", 0, 0, 0.5], ["S", "8i", 0.2304, 0.2304, 0.3856]], "relaxed_in": "r²SCAN", "starting_structure": "a calculated one, made by putting other elements into a structure from the Materials Project or the Crystallography Open Database and relaxing it with the learned potential PET-OMat"}, "values": {"largest_r_pm_per_V": null, "largest_n3r_pm_per_V": null, "largest_n3r_over_the_permittivity_along_the_field_pm_per_V": null}, "ground_state": {"method": "r²SCAN", "program": "dft", "energy_above_hull_meV_per_atom": 18, "magnetic_order": "none"}, "notes_on_the_results": {"notes": ["This run failed a check, so its figures are only in these notes, as calculated, and aren't given as values. In r²SCAN the least direct gap is only 0.53 eV, which is too small for us to rely on a response of third order.", "The electrons' response keeps r²SCAN's own gap, which is about 0.5 eV on its k-mesh, though a mesh can miss the band edges. The cell is clamped, as above its acoustic resonances, so the part that a piezoelectric strain adds is left out.", "r in pm/V, with its electrons' and its ions' parts in brackets, and x, y and z along a, b and c: r₄₁ = +12.8 (+3.34, +9.50), r₆₃ = +6.56 (+3.34, +3.22), and symmetry gives the rest.", "The largest coefficient for any polarisation of the light and direction of the field is 13.3 pm/V, for light polarised at θ = 47° from z and φ = 45° from x, and a field at θ = 75° from z and φ = 45° from x. The clamped permittivity along that field is 19.1.", "Of that coefficient, taken as positive, the electrons give +3.69 pm/V and the ions +9.60. The ions' largest parts come from the vibrations at 24 cm⁻¹ (+3.06 pm/V, with its kinetic energy 46% on Ag, 39% on Hg and 12% on S), 117 cm⁻¹ (+2.89 pm/V, with 34% on Ag, 27% on Ga, 21% on S and 18% on Hg) and 52 cm⁻¹ (+2.13 pm/V, with 77% on Hg and 15% on Ga).", "The electrons' refractive index n at low frequency is 2.825 for light polarised across c and 2.824 along it. A field E changes the refractive index n by −n³rE/2.", "The product n³r reaches 299 pm/V, for about the same light and field as r.", "The ratio of n³r to the clamped permittivity along the field reaches 16.1 pm/V, for light polarised at θ = 50° from z and φ = 45° from x, and a field at θ = 58° from z and φ = 45° from x. There n is 2.824, the clamped permittivity is 17.9, and r is 12.8 pm/V, of which the electrons give +3.83 pm/V and the ions +8.94. The ions' largest parts come from the vibrations at 24 cm⁻¹ (+2.66 pm/V, with its kinetic energy 46% on Ag, 39% on Hg and 12% on S) and 117 cm⁻¹ (+2.52 pm/V, with 34% on Ag, 27% on Ga, 21% on S and 18% on Hg)."]}, "run_times": {"this_property": ["r²SCAN DFPT Raman tensors and χ⁽²⁾ with their ground state (8 atoms, 4×4×4 k-mesh, 7×7×7 k-mesh for the density and further k-points of its own for the field's response): 8.3 min on 16 vCPUs (AMD EPYC).", "r²SCAN DFPT Γ-point phonons, permittivity and Born charges with their ground state (8 atoms, 200 k-points, further k-points of its own for the field's response): 49 s on 16 vCPUs (AMD EPYC).", "r²SCAN DFPT Γ-point phonons with their ground state (8 atoms, 800 k-points): 81 s on 16 vCPUs (AMD EPYC).", "Together these used 2.8 vCPU-hours."]}}